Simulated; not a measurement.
{"formula": "Zr2Au6Zn", "space_group": "C2/m", "property": "Mössbauer parameters", "of": {"nucleus": "197Au"}, "method": {"name": "r²SCAN", "program": "dft", "known_error": "Those of linear gold(I) were 11 to 38% too small, and those of square-planar gold(III) up to 1.9 mm/s off, most of all where the measured one is near zero."}, "notes": ["Spin–orbit coupling is left out, which can move the gradients at and beside Au. In our tests it moved some heavy elements' by next to nothing, and Bi's in Bi₂Se₃ by over half.", "The line was fitted to shifts from −1.47 to +2.45 mm/s, so one outside that range may be further off."], "values": {"sites": {"Au1": {"isomer_shift_mm_per_s": null, "quadrupole_splitting_mm_per_s": 1.25, "Vzz_1e21_V_per_m2": 11.2, "asymmetry": 0.61, "Vzz_axis": "along b"}, "Au2": {"isomer_shift_mm_per_s": null, "quadrupole_splitting_mm_per_s": -1.36, "Vzz_1e21_V_per_m2": -12.2, "asymmetry": 0.57, "Vzz_axis": "at 81° to its shortest bond (to Zr)"}}}, "structure": {"cell": {"a": 4.976, "b": 15.193, "c": 4.964, "beta": 119.37}, "sites": [["Zr", "4g", 0, 0.1618, 0], ["Au", "4i", 0.3332, 0, 0.1734], ["Au", "8j", 0.1672, 0.3339, 0.3314], ["Zn", "2c", 0, 0, 0.5]], "relaxed_in": "r²SCAN", "starting_structure": "a calculated one from the Alexandria database"}, "ground_state": {"method": "r²SCAN", "program": "dft", "energy_above_hull_meV_per_atom": 33, "magnetic_order": "none"}, "notes_on_the_results": {"notes": ["The parameters are for atoms at rest. Velocities are for the γ ray of 77.3 keV. The splitting has the sign of eQVzz, for the ground level's tabulated quadrupole moment Q of +547 mb (Stone, IAEA, INDC(NDS)-0833, 2021). A site's number counts its element's sites in the structure's order.", "At Au1 the isomer shift comes out as +2.57 mm/s.", "At Au2 the isomer shift comes out as +3.92 mm/s.", "By Löwdin's projections in the DFT code, Au1's d orbitals hold 9.69 electrons, and dxy + dx²−y² − (dxz + dyz)/2 − dz² is +0.06, with z along the axis of Vzz; Au2's d orbitals hold 9.61 electrons, and dxy + dx²−y² − (dxz + dyz)/2 − dz² is +0.03, with z along the axis of Vzz. These counts move charge from anions to cations, so they compare only between sites with like neighbours, and to about 0.03 electron. A positive imbalance makes Vzz more positive, but uneven p orbitals, which aren't counted, often outweigh it.", "The isomer shift is against a source in Pt, from the density at the nucleus by a straight line that is fitted to the measured shifts of 12 sites. It misses those by nearly a fifth of their range, so the shift isn't given as a value."]}, "run_times": {"this_property": ["r²SCAN single point with electric field gradients (9 atoms, 3,072 k-points): 1.7 min on 16 vCPUs (Intel Xeon).", "r²SCAN single point with electric field gradients on a coarser k-mesh as a check (9 atoms, 1,404 k-points): 60 s on 16 vCPUs (Intel Xeon).", "r²SCAN single point (9 atoms, 600 k-points): 18 s on 16 vCPUs (AMD EPYC).", "Together these used 47 vCPU-minutes."]}}